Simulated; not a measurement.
{"formula": "LaIrGa", "space_group": "P6_3/mmc", "property": "Bader charges", "method": {"name": "r²SCAN, with Bader's analysis of the density", "program": "our DFT code", "known_error": "In our tests on over 100 crystals, our DFT code's and VASP's mean charges of an element differed by 0.01 e in the median, and by about 0.3 e at most, in perchlorates, where our DFT code's match a calculation with all the electrons."}, "notes": ["A Bader charge is not an oxidation state: in a salt it's usually smaller, and in an alloy it also counts how the atoms share the space.", "Our own script averages the atoms' charges, and gives any maximum of the density on a bond between two like atoms of a non-metal or metalloid to those atoms.", "Electrons between the atoms, as in an electride, count as an atom's unless the density has a maximum there.", "The values leave out spin–orbit coupling."], "caution": "The crystal's structure or ground state is in some doubt; see the notes after the results.", "values": {"mean_charges_e": {"La": 1.56, "Ir": -1.61, "Ga": 0.05}, "mean_basin_volumes_Å3": {"La": 21.5, "Ir": 28.4, "Ga": 17.2}}, "structure": {"cell": {"a": 4.338, "c": 8.228}, "sites": [["La", "2a", 0, 0, 0], ["Ir", "2c", "1/3", "2/3", 0.25], ["Ga", "2d", "1/3", "2/3", 0.75]], "relaxed_in": "r²SCAN", "starting_structure": "a calculated one from the Alexandria database"}, "ground_state": {"method": "r²SCAN", "program": "our DFT code", "energy_above_hull_meV_per_atom": 25, "magnetic_order": "none"}, "notes_on_the_results": {"notes": ["The remaining notes are on the crystal's structure and ground state.", "The crystal lies 25 meV per atom above another structure of this formula, one built by analogy with a form of CeIrGa, in space group Pnma."]}, "run_times": {"this_property": ["Our DFT code, r²SCAN single point with Bader charges (6 atoms, 864 k-points): 28 s on 4 vCPUs (Intel Xeon)."]}}